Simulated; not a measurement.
{"formula": "Fe3CoB4", "space_group": "Pm", "property": "relaxed structure and formation energy", "method": {"name": "r²SCAN", "program": "dft", "known_error": "On magnetic metals in our tests, it missed measured formation enthalpies by 0.08 eV per atom and volumes by 2% on average. Its competing phases and elements may have used one too. Put on one zero, their energies agreed within 0.13 meV per atom in nine of ten, but about one magnetic run in fifty ended in another state."}, "notes": ["A learned potential took the relaxation's first steps, and DFT finished it. No distortion of lower symmetry was looked for, except any that an order of spins or orbitals brings, so the crystal may be unstable against one.", "The hull is built from a list of measured and predicted phases of these elements, in the same method. Most of those were relaxed by a learned potential and then loosely by DFT, which in a few left the potential's cell as it was.", "In our tests the cohesive energies of 22 transition metals missed by 0.4 eV per atom on average, and a compound carries its elements' errors in proportion.", "The states at the Fermi level are averaged over about 0.1 eV.", "A label such as Fe1 counts that element's sites, in the structure's order.", "Our list of phases has no other structure of this formula, so none was compared.", "r²SCAN puts the magnetic metals Cr, Fe and Co too low in energy beside many of their compounds, so one that has been made can seem unstable, most of all where that element is among its competing phases. In our tests, the formation energies of CoSb, Co₂P, Zr₂Co, HfCo₂, FeGe, FeSi and Cr₃Si lay about 0.1 to 0.2 eV per atom above measured ones, but those of Pt's alloys with Cr or Fe (CrPt₃, FePt, FePt₃ and Fe₃Pt) lay about as far below.", "r²SCAN can give a metal moments that are too large, or that the real one lacks, and can choose the wrong order."], "values": {"formation_energy_eV_per_atom": -0.241, "energy_above_hull_meV_per_atom": 30, "cohesive_energy_eV_per_atom": 5.68, "band_gap_eV": 0.0, "states_at_fermi_level_per_eV_per_atom": 0.41, "unenhanced_sommerfeld_coefficient_mJ_per_K2_per_mol_of_atoms": 0.96, "density_g_per_cm3": 7.03, "volume_Å3_per_atom": 7.97, "magnetic_order": "antiferromagnetic", "kind_of_order_is_decided_in_this_method": true, "net_moment_μB_per_formula_unit": 0.0, "dimensions_of_bonding": 3, "is_polar": true, "nearest_neighbours_Å": {"B–B": 1.78, "Co–B": 2.09, "Fe–B": 2.12}, "neighbours": {"Fe1": "7 B (2 at 2.13, 4 at 2.16 and 1 at 2.20 Å), 8 Fe at 2.57 to 2.95 Å and 2 Co at 2.65 Å", "Fe2": "7 B at 2.12 to 2.16 Å, 6 Fe at 2.59 to 2.95 Å and 4 Co (2 at 2.61 and 2 at 2.63 Å)", "Fe3": "7 B at 2.15 to 2.20 Å, 6 Fe (2 at 2.57, 2 at 2.59 and 2 at 2.61 Å) and 1 Co at 2.84 Å", "Co": "7 B at 2.09 to 2.17 Å and 7 Fe at 2.61 to 2.84 Å", "B1, B2 and B3": "2 B at 1.78 to 1.80 Å (110 to 112° apart), 2 Co at 2.09 to 2.17 Å and 5 Fe at 2.12 to 2.20 Å", "B4": "2 B at 1.78 Å (112° apart), 1 Co at 2.11 Å and 6 Fe at 2.13 to 2.19 Å"}, "shortest_distances_of_other_pairs_Å": {"Co–Co": 2.95}, "lowest_mixture_of_other_formulas": [{"formula": "FeB", "space_group": "Cmcm", "share_of_atoms": 0.75, "formation_energy_eV_per_atom": -0.265, "structure_is_from": "the Materials Project"}, {"formula": "CoB", "space_group": "Pnma", "share_of_atoms": 0.25, "formation_energy_eV_per_atom": -0.287, "structure_is_from": "the Materials Project"}], "energy_above_that_mixture_meV_per_atom": 30}, "structure": {"cell": {"a": 4.012, "b": 2.949, "c": 5.389, "beta": 90.88}, "sites": [["Fe", "1a", 0, 0, 0], ["Fe", "1a", 0.2509, 0, 0.5112], ["Fe", "1b", 0.4905, 0.5, 0.8672], ["Co", "1b", 0.751, 0.5, 0.3609], ["B", "1a", 0.498, 0, 0.1586], ["B", "1a", 0.7544, 0, 0.6405], ["B", "1b", 0.2572, 0.5, 0.2259], ["B", "1b", 0.9825, 0.5, 0.715]], "relaxed_in": "r²SCAN", "before_relaxation": {"source": "a calculated one from the Open Quantum Materials Database", "space_group": "Pm", "cell": {"a": 3.965, "b": 2.974, "c": 5.369, "beta": 90.4}, "sites": [["Fe", "1a", 0, 0, 0], ["Fe", "1a", 0.254, 0, 0.5049], ["Fe", "1b", 0.4988, 0.5, 0.8606], ["Co", "1b", 0.7568, 0.5, 0.3559], ["B", "1a", 0.502, 0, 0.1517], ["B", "1a", 0.7567, 0, 0.6397], ["B", "1b", 0.26, 0.5, 0.217], ["B", "1b", 0.9937, 0.5, 0.7109]]}}, "notes_on_the_results": {"notes": ["The formation energy is relative to ferromagnetic bcc Fe, ferromagnetic fcc Co (lower in r²SCAN than its usual form) and α-rhombohedral B.", "The relaxed crystal is itself among the listed phases, one from OQMD."]}, "run_times": {"relaxation_and_ground_state": ["The learned potential PET-OMat, first guess at the structure, which DFT may not use (8 atoms): 10 s on 4 vCPUs (AMD EPYC).", "r²SCAN single point, 2 runs (8 atoms): 12 s (700 k-points, light settings) and 15 s (144 k-points, spin-polarised) on 4 vCPUs (AMD EPYC).", "r²SCAN single point, 37 runs (spin-polarised): from 8 s (8 atoms, 700 k-points, light settings) to 46 s (8 atoms, 630 k-points, light settings) on 16 vCPUs (AMD EPYC), summing to 12 min.", "r²SCAN relaxation, 5 runs (spin-polarised): from 25 s (16 atoms, 330 k-points, 6 steps) to 45 s (16 atoms, 330 k-points, 7 steps) on 16 vCPUs (AMD EPYC), summing to 2.8 min.", "r²SCAN single point with band energies (16 atoms, 648 k-points, bands at 449 k-points, spin-polarised): 67 s on 16 vCPUs (AMD EPYC).", "Together these used 4.2 vCPU-hours."]}}